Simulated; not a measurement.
{"formula": "RbSr(BH4)3", "space_group": "Pna2_1", "property": "large polarons", "method": {"name": "r²SCAN, by Fröhlich's model and Feynman's solution of it, from the band masses, the Born charges and the vibrations at Γ", "program": "dft", "known_error": "In our tests on six simple semiconductors and halides, the electrons' coupling lay within 20% of the value that follows from measurements in five (listed by Devreese, arXiv:cond-mat/0004497) and was half of it in CuCl (whose measured phonon we took from memory), and holes, edges of d or f bands and compounds of Pb, Bi or Po weren't tested."}, "notes": ["Masses are in electron masses, at the polar phonons' energy from each band edge, and α is the Fröhlich coupling. The model leaves out short-range forces, which can trap a carrier whatever its α.", "Here k is in the reciprocal vectors of the cell that is given.", "The remaining notes are on the crystal's structure and ground state.", "The gap in r²SCAN is typically 20 to 30% too narrow, by our tests."], "caution": "Some of these results are doubtful; see the notes after them.", "structure": {"cell": {"a": 8.123, "b": 8.008, "c": 11.738}, "sites": [["Rb", "4a", 0.027, -0.0032, -0.052], ["Sr", "4a", 0.022, 0.4949, 0.2047], ["B", "4a", 0.0325, 0.5661, 0.4587], ["B", "4a", 0.1644, 0.1765, 0.6714], ["B", "4a", 0.3083, 0.6892, 0.7482], ["H", "4a", 0.062, 0.3468, 1.0139], ["H", "4a", 0.0211, 0.1989, 0.6452], ["H", "4a", 0.1359, 0.5023, 0.5204], ["H", "4a", 0.1035, 0.654, 0.3892], ["H", "4a", -0.0467, 0.4549, 0.4141], ["H", "4a", 0.0478, 0.1782, 0.2191], ["H", "4a", 0.2949, 0.791, 0.8256], ["H", "4a", 0.226, 0.7346, 0.6668], ["H", "4a", 0.2193, 0.2935, 0.726], ["H", "4a", 0.2524, 0.6582, 0.0852], ["H", "4a", 0.1702, 0.0503, 0.7293], ["H", "4a", 0.2336, 0.053, 0.2827]], "relaxed_in": "r²SCAN", "starting_structure": "a calculated one from the Materials Project"}, "values": {"electron_frohlich_coupling": 6.36, "electron_polaron_binding_meV": null, "electron_polaron_mass_m_e": null, "hole_frohlich_coupling": null, "hole_polaron_binding_meV": null, "hole_polaron_mass_m_e": null, "mean_longitudinal_polar_phonon_meV": 27}, "ground_state": {"method": "r²SCAN", "program": "dft", "energy_above_hull_meV_per_atom": 0, "magnetic_order": "none"}, "notes_on_the_results": {"notes": ["ε∞ is 2.48 and ε₀ is too large to be sure of, and 1/ε∞ − 1/ε₀, as a mean over directions, is 0.284. The longitudinal polar modes that screen most lie between 9 and 42 meV. One mean stands for them only roughly.", "Electrons, at Γ: the conductivity mass is 0.85, and α uses ⟨√m⟩² = 0.86. Summed over the polar modes, α is 6.36, and with a mean phonon of 27 meV the length √(ħ/2mω) is 12.8 Å. The polaron is bound by 195 meV, and its mass is 7.9. The polaron's binding and mass count as no value, since so strongly coupled a carrier may well trap itself and hop, which a large polaron's model doesn't describe.", "Holes, at Γ: the conductivity mass is 3.5, and α uses ⟨√m⟩² = 4.6, over 4 bands. Summed over the polar modes, α is 14.45, and with a mean phonon of 27 meV the length √(ħ/2mω) is 5.5 Å. The polaron is bound by 683 meV, and its mass is 6400. With the band's anisotropy, the coupling is taken to add to the polaron's mass as α = 18.07 would in a round band. The bands' mixing, which is left out, would make the polaron heavier. By direction and band, the masses run from about 0.66 to 53 or more, so one mass stands for them only roughly. The polaron's binding and mass are unsure, since so strongly coupled a carrier may well trap itself and hop, which a large polaron's model doesn't describe. None of these numbers for the holes counts as a value, since in r²SCAN another valley at a point near k = (0.49, 0.5, 0.05), or a flat stretch of the band, lies within 0.05 eV of their edge, and the model leaves that out.", "The lowest vibration at Γ, at 8 cm⁻¹, is too near zero to tell whether the crystal would distort.", "The stiffness against its softest strain is too small, or too uncertain, to tell whether the structure is mechanically stable.", "The remaining notes are on the crystal's structure and ground state.", "The crystal's relaxation moved far from the starting structure."]}, "run_times": {"this_property": ["r²SCAN DFPT Γ-point phonons, permittivity and Born charges with their ground state (68 atoms, 18 k-points, further k-points of its own for the field's response): 3.1 min on 16 vCPUs (AMD EPYC).", "r²SCAN single point with band energies, 5 runs (68 atoms, 18 k-points): from 10 s (bands at 7 k-points) to 27 s (bands at 56 k-points) on 16 vCPUs, summing to 98 s.", "Together these used 76 vCPU-minutes."]}}